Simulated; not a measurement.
{"guest": "Sn", "face": "Ni(100)", "about": "Sn in place of Ni, from the face inwards. That bears on whether it gathers at the face of a growing film of Ni, or is buried in it.", "method": "Plane-wave PAW DFT in VASP 6.6.1, with its usual datasets at 450 eV. rev-vdW-DF2 made the structures, from the proposals of the learned potential PET-MAD. RPBE, BEEF-vdW and r²SCAN+rVV10 are single points on those, with all lengths scaled to each one's own lattice. The face is an ideal one, in a small cell with no other defect, and energies are electronic unless they say otherwise. The slab is Ni63, 10.4 Å thick with its lowest 18 atoms held, in a cell of 0.55 nm² by 24 Å. Its k-mesh is 3×3 for structures and 5×5 for energies, which are extrapolated from a Gaussian smearing of 0.2 eV, and have a dipole correction. The slab is a ferromagnet in every run, and rev-vdW-DF2's nonlocal term has its form for spin. Against rev-vdW-DF2's, lengths are +1.8% in RPBE, +1.2% in BEEF-vdW, -0.6% in r²SCAN+rVV10. The guest is counted from solid α-Sn, and the atom that it replaces from ferromagnetic solid Ni.", "search": "One Ni atom was replaced in each of 4 of its planes. At each site, PET-MAD relaxed 32 starts up to 1.5 Å off the site, and DFT the lowest one or two that stayed within 2.4 Å of it and left the other atoms on theirs. Any structure in which whole planes of the film had slid was set aside, even if lower, since these values are for the unfaulted film. The guest may be lower between the atoms, on top of the face, or where a neighbour has filled the site, none of which is sought here, and nor is any barrier.", "known_errors": ["Our check against measurements, mostly quoted ones, had only lone atoms in pure metals, with no halogen and only two on a lattice site. It added the interstitials' zero-point energies. For the deepest H's energy against the enthalpy of solution in the bulk, in 14 cases (H), rev-vdW-DF2 was off by a mean 0.11 eV (24% of their mean size), and by 21% in the changes between them, which met our mark. The first figure is 42% in RPBE, 52% in BEEF-vdW and 23% in r²SCAN+rVV10. For the face's state against the deepest, beside the enthalpy of segregation, in 15 cases (C, S, Si and H), rev-vdW-DF2 was off by a mean 0.29 eV (23% of their mean size), and by 56% in the changes between them, which missed our mark. The first figure is 25% in RPBE, 25% in BEEF-vdW and 30% in r²SCAN+rVV10. Those on a lattice site were off by 0.70 eV (50%) and 0.75 eV (79%), against measurements that we had marked beforehand as weak.", "In random samples, the differences between a case's states and tops moved by a mean 0.01 eV (1% of their mean size) and at most 0.10 eV, in 174 cases, with two more k-points each way in rev-vdW-DF2. Lone atoms' formation energies then moved by a mean 0.01 eV (1% of their mean size) and at most 0.14 eV, in 171 cases. The Bader charges' grid wasn't tested.", "Our DFT code, a second code with its own datasets, differed on the energies between states and tops by a mean 0.02 eV (1% of their mean size) and at most 0.14 eV, in 122 cases, and in r²SCAN+rVV10 by a mean 0.02 eV (1% of their mean size) and at most 0.15 eV, in 122 cases. It didn't repeat the formation energies.", "On lattice sites, a larger slab moved those differences in rev-vdW-DF2 by a mean 0.11 eV (13% of their mean size) and at most 0.53 eV, in 18 cases, and the formation energies by a mean 0.09 eV (5% of their mean size) and at most 0.59 eV, in 20 cases.", "Between the atoms, a larger slab moved those differences in rev-vdW-DF2 by a mean 0.08 eV (4% of their mean size) and at most 0.37 eV, in 9 cases, and the formation energies by a mean 0.05 eV (4% of their mean size) and at most 0.20 eV, in 9 cases.", "With three times the starts, on the same potential, 1 of 119 states and 1 of 15 tops were new or over 0.05 eV lower."], "sites": [{"site_under_the_outermost_atoms_Å": 0.0, "the_guest_lies": "in the site", "formation_energy_eV": {"rev-vdW-DF2": -1.82, "RPBE": -1.56, "BEEF-vdW": -1.63, "r²SCAN+rVV10": -1.82, "range": "0.26 eV, 15% of their mean size", "signs": "agree"}, "energy_over_that_at_5.2_Å_eV": {"rev-vdW-DF2": -1.69, "RPBE": -1.51, "BEEF-vdW": -1.51, "r²SCAN+rVV10": -1.91, "range": "0.40 eV, 24% of their mean size", "signs": "agree"}, "in_rev-vdW-DF2": {"move_off_the_site_Å": 0.55, "height_over_the_clean_face's_outermost_atoms_Å": 0.55, "nearest_neighbours_Å": {"Ni": [2.57, 2.57, 2.57, 2.57, 2.83, 2.83, 2.83, 2.83]}, "bader_charge_e": 0.42, "largest_move_of_a_film_atom_Å": 0.04, "change_of_the_cell's_moment_μB": -2.1, "it_and_its_neighbours_Å": "Sn 0.00 0.00 0.55; Ni -2.51 0.00 0.01; Ni 0.00 -2.51 0.01; Ni 0.00 2.51 0.01; Ni 2.51 0.00 0.01; Ni -1.23 -1.23 -1.69; Ni -1.23 1.23 -1.69; Ni 1.23 -1.23 -1.69; Ni 1.23 1.23 -1.69"}}, {"site_under_the_outermost_atoms_Å": 1.7, "the_guest_lies": "in the site", "formation_energy_eV": {"rev-vdW-DF2": -0.04, "RPBE": 0.05, "BEEF-vdW": -0.03, "r²SCAN+rVV10": 0.22, "range": "0.26 eV, of values near zero", "signs": "differ"}, "energy_over_that_at_5.2_Å_eV": {"rev-vdW-DF2": 0.09, "RPBE": 0.1, "BEEF-vdW": 0.08, "r²SCAN+rVV10": 0.14, "range": "0.06 eV, 59% of their mean size", "signs": "agree"}, "in_rev-vdW-DF2": {"move_off_the_site_Å": 0.09, "height_over_the_clean_face's_outermost_atoms_Å": -1.6, "nearest_neighbours_Å": {"Ni": [2.52, 2.52, 2.52, 2.52, 2.54, 2.54, 2.54, 2.54, 2.59, 2.59, 2.59, 2.59]}, "bader_charge_e": 0.62, "largest_move_of_a_film_atom_Å": 0.19, "change_of_the_cell's_moment_μB": -3.0, "it_and_its_neighbours_Å": "Sn 0.00 0.00 -1.60; Ni 0.00 -2.52 -1.64; Ni -2.52 0.00 -1.64; Ni 2.52 0.00 -1.64; Ni 0.00 2.52 -1.64; Ni 1.30 1.30 0.16; Ni -1.30 -1.30 0.16; Ni -1.30 1.30 0.16; Ni 1.30 -1.30 0.16; Ni -1.26 -1.26 -3.47; Ni 1.26 -1.26 -3.47; Ni -1.26 1.26 -3.47; Ni 1.26 1.26 -3.47"}}, {"site_under_the_outermost_atoms_Å": 3.4, "the_guest_lies": "in the site", "formation_energy_eV": {"rev-vdW-DF2": -0.12, "RPBE": -0.04, "BEEF-vdW": -0.1, "r²SCAN+rVV10": 0.1, "range": "0.22 eV, of values near zero", "signs": "differ"}, "energy_over_that_at_5.2_Å_eV": {"rev-vdW-DF2": 0.01, "RPBE": 0.01, "BEEF-vdW": 0.01, "r²SCAN+rVV10": 0.01, "range": "0.00 eV, of values near zero", "signs": "too near zero to tell"}, "in_rev-vdW-DF2": {"move_off_the_site_Å": 0.06, "height_over_the_clean_face's_outermost_atoms_Å": -3.38, "nearest_neighbours_Å": {"Ni": [2.52, 2.52, 2.52, 2.52, 2.56, 2.56, 2.56, 2.56, 2.58, 2.58, 2.58, 2.58]}, "bader_charge_e": 0.58, "largest_move_of_a_film_atom_Å": 0.16, "change_of_the_cell's_moment_μB": -2.7, "it_and_its_neighbours_Å": "Sn 0.00 0.00 -3.38; Ni 0.00 -2.52 -3.38; Ni -2.52 0.00 -3.38; Ni 2.52 0.00 -3.38; Ni 0.00 2.52 -3.38; Ni 1.27 -1.27 -5.22; Ni -1.27 -1.27 -5.22; Ni 1.27 1.27 -5.22; Ni -1.27 1.27 -5.22; Ni 1.27 -1.27 -1.54; Ni -1.27 -1.27 -1.54; Ni 1.27 1.27 -1.54; Ni -1.27 1.27 -1.54"}}, {"site_under_the_outermost_atoms_Å": 5.2, "the_guest_lies": "in the site", "formation_energy_eV": {"rev-vdW-DF2": -0.13, "RPBE": -0.05, "BEEF-vdW": -0.11, "r²SCAN+rVV10": 0.09, "range": "0.22 eV, of values near zero", "signs": "differ"}, "in_rev-vdW-DF2": {"move_off_the_site_Å": 0.07, "height_over_the_clean_face's_outermost_atoms_Å": -5.13, "nearest_neighbours_Å": {"Ni": [2.52, 2.52, 2.52, 2.52, 2.56, 2.56, 2.56, 2.56, 2.57, 2.57, 2.57, 2.57]}, "bader_charge_e": 0.59, "largest_move_of_a_film_atom_Å": 0.16, "change_of_the_cell's_moment_μB": -2.7, "it_and_its_neighbours_Å": "Sn 0.00 0.00 -5.13; Ni 0.00 -2.52 -5.13; Ni 2.52 0.00 -5.13; Ni -2.52 0.00 -5.13; Ni 0.00 2.52 -5.13; Ni 1.27 -1.27 -3.30; Ni -1.27 -1.27 -3.30; Ni -1.27 1.27 -3.30; Ni 1.27 1.27 -3.30; Ni 1.27 -1.27 -6.96; Ni -1.27 -1.27 -6.96; Ni 1.27 1.27 -6.96; Ni -1.27 1.27 -6.96"}}], "run_times": ["a search with the learned potential PET-MAD, 5 runs (63 atoms): 54 to 127 s each on 16 vCPUs (AMD EPYC, Intel Xeon).", "rev-vdW-DF2 single point on a slab in our DFT code, 5 runs (63 atoms): 235 to 1,017 s each on 16 vCPUs (AMD EPYC, Intel Xeon).", "r²SCAN+rVV10 single point on a slab in our DFT code, 5 runs (63 atoms): 705 to 2,217 s each on 16 vCPUs (AMD EPYC, Intel Xeon)."]}